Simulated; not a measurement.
{"formula": "Ca2Fe2O5", "space_group": "Pnma", "property": "the elastic constants, and the bulk, shear and Young's moduli", "method": {"name": "small strains, starting from the crystal as relaxed in RPBE", "program": "our DFT code", "run_in": "RPBE", "as_run": ["Our DFT code strained the relaxed crystal, in RPBE."], "in_general": "The cell is strained slightly along each independent direction, its atoms are relaxed, and the elastic constants are read from the stresses, in the ground state's own method and magnetic order. The moduli are Hill's means for a dense polycrystal at 0 K. They say how a perfect crystal gives at first, and nothing of when it yields or breaks. Our DFT code, VASP or ABINIT gives the forces and stresses, and our own scripts fit the constants to them. Outside our DFT code they also relax the atoms, and they correct VASP's stress for its cutoff."}, "notes": ["Our DFT code strained the relaxed crystal, in RPBE."], "structure": {"cell": {"a": 5.547, "b": 15.003, "c": 5.645}, "sites": [["Ca", "8d", 0.0339, 0.11, 0.4811], ["Fe", "4a", 0, 0, 0], ["Fe", "4c", 0.0523, 0.25, 0.9375], ["O", "4c", 0.3925, 0.25, 0.8672], ["O", "8d", 0.0293, 0.6416, 0.9234], ["O", "8d", 0.2203, 0.5181, 0.279]], "relaxed_in": "RPBE", "starting_structure": "a measured one from the Crystallography Open Database"}, "values": {"bulk_modulus_in_GPa": 109, "shear_modulus_in_GPa": 48, "Young's_modulus_in_GPa": 125}, "notes_on_the_results": {"notes": ["Elastic constants in GPa (atoms relaxed under strains of about 1%, x along a and y in the plane of a and b): C₁₁ = 174, C₁₂ = 79.0, C₁₃ = 73.5, C₂₂ = 161, C₂₃ = 81.5, C₃₃ = 178, C₄₄ = 57.7, C₅₅ = 36.5, C₆₆ = 54.7.", "A polycrystal, by Hill's mean: bulk modulus 109 GPa, shear modulus 47.7 GPa, Young's modulus 125 GPa, Poisson's ratio 0.31."]}, "run_times": {"this_calculation": ["Our DFT code, RPBE relaxation in a fixed cell for the elastic constants, 7 runs (36 atoms, 120 k-points, spin-polarised): from 3.6 min (5 steps) to 11 min (6 steps) on 16 vCPUs, summing to 42 min."]}}